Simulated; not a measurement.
{"formula": "WO2F", "space_group": "Pc", "property": "refractive index and optical absorption", "method": {"name": "r²SCAN+U by independent particles, moved to HSE06's gap, without excitons, local fields, phonons or spin–orbit coupling", "program": "dft", "known_error": "We have no test on magnets, and in our tests on 54 other crystals with direct gaps over 1.2 eV, it missed the refractive index measured below the gap by 3% on average."}, "notes": ["In a magnet one shift for all transitions is crude, and those within an ion's own shell, which colour many such crystals, are missing. If p, d or f levels of W form a band edge, spin–orbit coupling mixes them, which can brighten a weak or forbidden transition, though not one that parity forbids.", "Spin–orbit coupling, which is left out, may change the gap and this spectrum.", "The onsets share the error of HSE06's gap. In our one test on a magnet of a 4d or 5d metal HSE06's gap was about 2 eV wider than the measured one, and in 44 magnetic insulators of 3d metals it missed by 0.7 eV on average.", "The remaining notes are on the crystal's structure and ground state.", "The gap in r²SCAN+U may be too narrow, but a U on Mo or W can also open a gap in a crystal that is really a metal.", "The magnetic orders were compared without spin–orbit coupling, which is strong on W, and can change which is lowest.", "r²SCAN+U can choose the wrong magnetic order, or give one to a crystal that really has none.", "A U can give moments to a compound with one d electron that really has none, as it does the metal SrVO₃, and VO₂, whose ions really pair.", "With a U, an order of the d orbitals can distort a crystal far more than it really does."], "caution": "Some of these results are doubtful; see the notes after them.", "values": {"refractive_index_at_long_wavelengths": 3.69, "electronic_permittivity": 13.6, "refractive_index_at_589_nm": 1.2, "refractive_index_at_589_nm_by_polarisation": {"along b": 0.9, "at 11° from c": 1.4, "at 25° from a": 1.65}, "birefringence_at_long_wavelengths": 1.613, "birefringence_at_589_nm": 0.748, "abbe_number": null, "onset_of_direct_absorption_at_1_per_μm_eV": 0.57, "onset_above_band_gap_eV": 0.28, "onset_of_direct_absorption_at_10_per_μm_eV": 0.67, "direct_absorption_at_589_nm_per_μm": 17, "efficiency_of_an_ideal_solar_cell_0.5_μm_thick_by_direct_absorption_percent": 4.1}, "structure": {"cell": {"a": 5.536, "b": 5.561, "c": 9.344, "beta": 126.29}, "sites": [["W", "2a", 0, 0.2233, 0], ["W", "2a", 0.4446, 0.2761, 0.4994], ["O", "2a", 0.1778, 0.0429, 0.4987], ["O", "2a", 0.2297, 0.25, 0.2543], ["O", "2a", 0.2395, 0.4558, 0.9977], ["O", "2a", 0.7143, 0.2511, 0.7456], ["F", "2a", 0.6878, 0.0219, 0.0011], ["F", "2a", 0.7453, 0.4992, 0.0024]], "relaxed_in": "r²SCAN+U (U = 3 eV on W)", "starting_structure": "a calculated one from the Alexandria database"}, "ground_state": {"method": "r²SCAN+U", "program": "dft", "energy_above_hull_meV_per_atom": 0, "magnetic_order": "antiferromagnetic"}, "notes_on_the_results": {"notes": ["Every transition is moved down by 0.61 eV, which makes the least direct gap 0.31 eV, as in HSE06. The band gap in HSE06 is 0.29 eV, and without phonons nothing is absorbed between the two.", "The transition across r²SCAN+U's least direct gap is weak: its Kane energy 2|p|²/m is 0.01 eV, as a mean over polarisations. The first transition at that point whose mean Kane energy is 1 eV or more lies 0.41 eV higher.", "The polarisations' onsets lie close together: their spread, from where one reaches 1 per μm to where all do, is 0.03 eV.", "Up to 7 eV, the mean ε₂, smoothed by 0.1 eV, has peaks of 24 at 0.8 eV, 7.4 at 1.7 eV, 3.6 at 4.6 eV and 3.0 at 5.4 eV.", "Light of 589 nm lies above the direct gap, so the index there is the real part of a complex one, which we haven't tested and which can change fast with the wavelength. The mean index rises by 0.1597 from 656 to 486 nm, for an Abbe number of 1.3, which doesn't count, since the crystal absorbs at or near those wavelengths.", "Sunlight (AM1.5G) offers 69.0 mA/cm² above the band gap of 0.29 eV, of which a film 500 nm thick on a mirror, with no reflection at its front, absorbs 64.6. With only the radiative loss of a perfect absorber with that gap, a film's efficiency would be 4.1%.", "Where absorption is strong near so narrow a direct gap, a small error in that gap changes the index greatly, even at long wavelengths. So the index, the permittivity and any birefringence may be far off.", "The remaining notes are on the crystal's structure and ground state.", "The crystal's structure is within 0.1 Å of space group Pmn2_1.", "The crystal's relaxation began in space group Cc with 8 atoms in the primitive cell, and didn't keep that symmetry.", "The lowest calculated mixture of competing phases rests on the fitted energy of W, with which that metal's compounds are usually off by 0.1 eV for each of its atoms, and seldom by over 0.3. Alloys and other metal-rich compounds of W are left out in r²SCAN+U, and one of them might lower the mixture.", "Against the structure on which the magnetic orders were first compared, the lowest one's relaxation shifts atoms by up to 0.32 Å.", "The ground state's band edges weren't searched for again with spin–orbit coupling, so its gap with that may be too wide."]}, "run_times": {"this_property": ["HSE06 single point with band energies, 2 runs (32 atoms, 3×3×3 k-mesh, bands at 9 k-points, spin-polarised): 1.8 to 2.0 min each on 32 vCPUs (AMD EPYC).", "PBEsol+U single point, 2 runs (32 atoms, 8 k-points, spin-polarised): 18 s each on 4 vCPUs (AMD EPYC).", "PBEsol+U search for the lowest filling of the orbitals (32 atoms, 8 k-points, spin-polarised, light settings): 2.5 min on 4 vCPUs (AMD EPYC).", "r²SCAN+U single point with independent-particle optics (32 atoms, 100 k-points, 270 bands, k·p interpolation between the k-points, spin-polarised): 5.7 min on 16 vCPUs (AMD EPYC).", "r²SCAN+U single point with independent-particle optics (32 atoms, 100 k-points, 1 k-point for the optics, 82 empty bands, spin-polarised): 2.4 min on 16 vCPUs (AMD EPYC).", "Together these used 4.4 vCPU-hours."]}}